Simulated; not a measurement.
{"formula": "Ba3NiIr2O9", "space_group": "P6_3/mmc", "property": "orbital make-up of the electronic states", "method": {"name": "r²SCAN+U (U = 2.4 eV on Ni), with Löwdin's projections of the states", "program": "our DFT code", "known_error": "In our tests on eleven compounds of Cr to Ni, VASP's U, which acts on other orbitals than our DFT code's, gave the d states 1 to 9 points more of the valence edge, in one made the lowest empty state another band's, and moved the d states' centre up by up to 0.4 eV and the anion's p down by up to 0.6 in the five where those were compared, while another choice of orbitals often changes a share by 10 to 60% of itself."}, "notes": ["Our DFT code projects the states on free atoms' orbitals, made orthogonal by Löwdin's method, and our own script averages over energy, so counts and shares are approximate.", "A shell's centre is the mean energy of the middle 80% of its filled states, over all its element's atoms, and its marks are the means around their 10% and 90% points. Its count includes its share of the bonds, so a formally empty shell has one too.", "What a shell has below the lowest energy that is counted, as in the 2s bands of N, O and F, is left out, so its count can be short.", "Energies are from the Fermi level, and states are counted down to −12 eV, or −17 for Ba 5p. A shell may have gaps between its marks, so its centre is a mean and needn't be a level. Weight in a distant band can pull a mark far out, and the centre too.", "The U lowers the filled states of the shell that it acts on and raises the empty ones, so these figures depend on its size.", "Densities of states are of both spins, and are converged to about 5%, except beside narrow peaks and in dips. Those at the Fermi level are averaged over about 0.1 eV, so beside a steep edge they take in its tail.", "The rest of the states lies in shells that aren't named, such as most elements' outer s, or in no orbital, as between the atoms. Most metals' empty p shells aren't projected on, so their neighbours' counts and shares take in part of that weight.", "The empty d shell of Ba is projected on for the shares, and not for the counts.", "The d shell of Ba is wide enough to take in part of the neighbours' states, so its weight at the Fermi level can be too high.", "These states are calculated without spin–orbit coupling, which would split Ba 5p and Ir 5d.", "The remaining notes are on the crystal's structure and ground state.", "The magnetic orders were compared without spin–orbit coupling, which is strong on Ir, and can change which is lowest.", "r²SCAN+U can choose the wrong magnetic order, or give one to a crystal that really has none."], "caution": "The crystal's structure or ground state is in some doubt; see the notes after the results.", "values": {"filled_shells": {"Ba 5p": {"electrons_per_atom": 5.9, "centre_eV": -11.85, "lower_mark_eV": -12.2, "upper_mark_eV": -10.6}, "Ni 3d": {"electrons_per_atom": 8.1, "centre_eV": -4.09, "lower_mark_eV": -6.4, "upper_mark_eV": -2.1}, "Ir 5d": {"electrons_per_atom": 6.4, "centre_eV": -4.64, "lower_mark_eV": -7.2, "upper_mark_eV": -0.4}, "O 2p": {"electrons_per_atom": 5.0, "centre_eV": -3.69, "lower_mark_eV": -6.8, "upper_mark_eV": -1.3}}, "states_at_the_fermi_level_per_eV_per_atom": 0.43, "mean_states_per_eV_per_atom_in_ranges_from_the_fermi_level": {"−1.5 to 0 eV": 0.36, "−0.3 to 0 eV": 0.43, "0 to 0.3 eV": 0.24, "0 to 1.5 eV": 0.18}, "shares_at_the_fermi_level_percent": {"Ir 5d": 49, "O 2p": 43, "Ba 5d": 4, "Ni 3d": 2, "the rest": 2}, "states_at_the_fermi_level_per_eV_per_atom_of_its_element": {"Ba 5d": 0.082, "Ni 3d": 0.13, "Ir 5d": 1.57, "O 2p": 0.31}}, "structure": {"cell": {"a": 5.765, "c": 14.234}, "sites": [["Ba", "2b", 0, 0, 0.25], ["Ba", "4f", "1/3", "2/3", 0.0856], ["Ni", "2a", 0, 0, 0], ["Ir", "4f", "1/3", "2/3", 0.6563], ["O", "6h", 0.5139, 0.0278, 0.25], ["O", "12k", 0.1706, 0.3412, 0.5824]], "relaxed_in": "r²SCAN+U (U = 2.4 eV on Ni)", "starting_structure": "a calculated one from the Materials Project"}, "ground_state": {"method": "r²SCAN+U", "program": "our DFT code", "energy_above_hull_meV_per_atom": 10, "magnetic_order": "ferromagnetic"}, "notes_on_the_results": {"notes": ["Within 1.5 eV of the Fermi level the density of states, per eV and atom and averaged over about 0.1 eV, is highest (0.55) at −0.40 eV. It stays above half of that from −0.68 to +0.13 eV. Within 1.5 eV of the Fermi level it is lowest (0.000) at +1.45 eV.", "The remaining notes are on the crystal's structure and ground state.", "The Ir ions lie on a symmetry axis and, by a rough count from the net moment, may have their d level partly filled. Uniform strains that split it led to no clearly lower state, but no run started from a Jahn–Teller distortion that alternates from ion to ion. So r²SCAN+U could have missed a gap that needs such a distortion, or an order of the orbitals or charges.", "The electrons with a U may settle in several states, and this is the lowest that a search found in this cell.", "The crystal comes out as a metal with its U, which suits insulators: a U favours moments, and an order of charges or orbitals that would open a gap can be missed.", "Spin–orbit coupling takes the ground state's density of states at the Fermi level from 0.43 to 0.26 per eV per atom."]}, "run_times": {"this_property": ["Our DFT code, r²SCAN+U single point with density of states, 2 runs (30 atoms, 147 k-points, 845-point k-mesh for the density of states, spin-polarised): 91 to 95 s each on 16 vCPUs (AMD EPYC).", "Of these, the runs added for the analysis of the shells (methods run: r²SCAN+U) used 25 vCPU-minutes.", "Of these, the runs added for the analysis of the Fermi level (methods run: r²SCAN+U) used 24 vCPU-minutes.", "A calculation may also rest on runs that weren't added for it."]}}